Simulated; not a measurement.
{"formula": "Pd5PtAu2", "space_group": "Pbam", "property": "optical response and colour of a metal", "method": {"name": "r²SCAN", "program": "dft", "known_error": "In our tests on 21 metals, its reflectance near 633 nm missed the measured one by 4 percentage points in the median, but by 19 to 28 in copper, TiN and AuAl₂, and in an earlier test by 38 in VN."}, "notes": ["The spectrum is that of independent particles, without local fields or spin–orbit coupling. The free electrons' damping isn't calculated, but taken as 0.1 eV. The transitions between bands are smeared by 0.1 eV, and their lifetimes, which would smooth peaks and dips, are left out.", "A reflectance is a flat surface's at normal incidence, and the colour is that of its mirror reflection in daylight. They and ε are means over polarisations. The film is free-standing and has that mean ε, and the sunlight is AM1.5G. The sphere is far smaller than the wavelength, and a value for a range is a mean over photon energy.", "r²SCAN puts the filled d bands of Au too high, so any transitions from them begin too low, in a true metal by some tenths of an eV.", "The lowest plasmon is taken as the first energy at which ε₁ rises through zero with an ε₂ under 2, or under 5 if that zero is sharp."], "structure": {"cell": {"a": 5.586, "b": 11.176, "c": 3.991}, "sites": [["Pd", "2a", 0, 0, 0], ["Pd", "4g", 0.0111, 0.2503, 0], ["Pd", "4h", 0.2402, 0.6232, 0.5], ["Pt", "2c", 0, 0.5, 0], ["Au", "4h", 0.2406, 0.8734, 0.5]], "relaxed_in": "r²SCAN", "starting_structure": "a calculated one from the Alexandria database"}, "values": {"unscreened_plasma_energy_of_free_electrons_eV": 5.29, "least_unscreened_plasma_energy_over_polarisations_eV": 5.22, "polarisation_of_plasmon_and_onset": "none, as they are those of the mean ε", "lowest_plasmon_eV": null, "interband_onset_eV": null, "reflectance_percent": {"450 nm": 63, "550 nm": 66, "633 nm": 70, "650 nm": 71}, "permittivity_at_633_nm": {"ε1": -14, "ε2": 17}, "interband_ε2": {"0.5 eV": 78, "0.75 eV": 51, "1 eV": 38, "1.25 eV": 31, "1.5 eV": 26, "2 eV": 17, "3 eV": 9.0, "5 eV": 4.7}, "plasmonic_quality_−ε1/ε2_at_633_nm": 0.79, "colour_CIELAB": {"L*": 85, "a*": 2, "b*": 3, "C*": 3}, "sunlight_absorbed_by_an_opaque_piece_percent": 27, "daylight_through_a_10_nm_film_percent": 25, "width_of_hyperbolic_range_eV": 0.0, "absorption_of_a_small_sphere_in_water_um2_per_um3": {"400 to 700 nm": 18, "700 to 1350 nm": 3.4}, "mean_interband_ε2_from_800_to_2500_nm": 41}, "ground_state": {"method": "r²SCAN", "program": "dft", "energy_above_hull_meV_per_atom": 24, "magnetic_order": "none"}, "notes_on_the_results": {"notes": ["The free electrons' plasma energy is 5.29 eV (5.4 along a, 5.2 along b and 5.2 along c). The mean ε₁ first rises through zero at 7.14 eV, but with an ε₂ of 2.9 that is too damped to count as a plasmon. With such a loss a zero counts only if its width is under a fifth of its energy, and this one's width is 5.80 eV. The mean ε has no plasmon up to 24 eV.", "The mean ε₂ of the transitions between bands is already over 1 at 0.3 eV, the lowest energy that is looked at, so no onset is given.", "The absorption of a small sphere of it in water has no strong, clear peak between 0.5 and 5 eV, but rises to 102 μm² per μm³ by 5 eV. The sphere's plasmon needs ε₁ near −3.5 and a small ε₂.", "From 7.10 eV to 7.21 eV, ε₁ is negative for one polarisation and positive for another. But to count as hyperbolic it has to be larger in size than ε₂ in both, and no such range is 0.05 eV wide. Within that stretch it comes nearest at 7.14 eV, where ε is 0.05 + 2.9i along a, 0.02 + 2.9i along b and −0.06 + 2.9i along c."]}, "run_times": {"this_property": ["r²SCAN single point with independent-particle optics (16 atoms, 240 k-points, 120-point k-mesh for the optics, 286 bands, k·p interpolation between the k-points): 11 min on 4 vCPUs (Intel Xeon)."]}}